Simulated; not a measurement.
{"formula": "SrZn2WN4", "space_group": "I-42m", "property": "electronic permittivity and Born charges", "method": {"name": "HSE06 perturbation theory, with the ions held, on the structure from r²SCAN", "program": "dft", "known_error": "In our tests of HSE06 on 19 crystals without moments, the electronic permittivity was typically 2% from the measured one, and at worst 35% too low."}, "notes": ["The indices and the reflectance, at normal incidence, hold well below the gap and above the vibrations, and the polarisability is by Clausius and Mossotti's relation. A single permittivity is a mean over directions, and the single index and the reflectance follow from the mean electronic permittivity. The principal indices are listed lowest first, and the birefringence is their spread.", "Tensors have x along a and y in the plane of a and b, and a Born tensor is that of the atom at its site's listed position, with a row for each direction of the field.", "The structure's stability wasn't tested in HSE06.", "The values leave out spin–orbit coupling.", "The remaining notes are on the crystal's structure and ground state.", "The gap in r²SCAN is typically 20 to 30% too narrow, by our tests."], "values": {"electronic_permittivity": 6.01, "refractive_index": 2.45, "principal_refractive_indices": [2.438, 2.438, 2.477], "birefringence": 0.039, "reflectance_below_the_gap": 0.177, "electronic_polarisability_Å3_per_formula_unit": 16.2, "electronic_permittivity_tensor": [[5.94, 0, 0], [0, 5.94, 0], [0, 0, 6.14]], "born_charges_e": [{"site": "Sr", "mean": 2.55, "tensor": [[2.57, 0, 0], [0, 2.57, 0], [0, 0, 2.51]]}, {"site": "Zn", "mean": 2.29, "tensor": [[2.45, 0.52, 0], [-0.52, 2.45, 0], [0, 0, 1.97]]}, {"site": "W", "mean": 4.22, "tensor": [[3.81, 0, 0], [0, 3.81, 0], [0, 0, 5.05]]}, {"site": "N", "mean": -2.84, "tensor": [[-2.82, -0.83, 1.1], [-0.83, -2.82, 1.1], [1.17, 1.17, -2.88]]}]}, "structure": {"cell": {"a": 5.345, "c": 7.589}, "sites": [["Sr", "2a", 0, 0, 0], ["Zn", "4d", 0, 0.5, 0.25], ["W", "2b", 0, 0, 0.5], ["N", "8i", 0.1998, 0.1998, 0.3548]], "relaxed_in": "r²SCAN", "starting_structure": "a calculated one from the Alexandria database"}, "ground_state": {"method": "r²SCAN", "program": "dft", "energy_above_hull_meV_per_atom": 65, "magnetic_order": "none"}, "run_times": {"this_property": ["HSE06 single point (8 atoms, 75 k-points): 19 s on 16 vCPUs (Intel Xeon).", "HSE06 DFPT permittivity and Born charges with their ground state (8 atoms, 75 k-points, further k-points of its own for the field's response): 35 s on 16 vCPUs (Intel Xeon).", "Together these used 14 vCPU-minutes."]}}